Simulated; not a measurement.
{"formula": "BaCo(AsO4)2", "space_group": "R-3", "property": "orbital make-up of the electronic states", "method": {"name": "r²SCAN+U (U = 2.3 eV on Co), with Löwdin's projections of the states", "program": "our DFT code", "known_error": "In our tests on eleven compounds of Cr to Ni, VASP's U, which acts on other orbitals than our DFT code's, gave the d states 1 to 9 points more of the valence edge, in one made the lowest empty state another band's, and moved the d states' centre up by up to 0.4 eV and the anion's p down by up to 0.6 in the five where those were compared, while another choice of orbitals often changes a share by 10 to 60% of itself."}, "notes": ["Our DFT code projects the states on free atoms' orbitals, made orthogonal by Löwdin's method, and our own script averages over energy, so counts and shares are approximate.", "A shell's centre is the mean energy of the middle 80% of its filled states, over all its element's atoms, and its marks are the means around their 10% and 90% points. Its count includes its share of the bonds, so a formally empty shell has one too.", "What a shell has below the lowest energy that is counted, as in the 2s bands of N, O and F, is left out, so its count can be short.", "Energies are from the valence-band top, and states are counted down to −12 eV, or −17 for Ba 5p and As 4s. A shell may have gaps between its marks, so its centre is a mean and needn't be a level. Weight in a distant band can pull a mark far out, and the centre too.", "The U lowers the filled states of the shell that it acts on and raises the empty ones, so these figures depend on its size.", "The shares of the highest filled and the lowest empty state are means over any states that are degenerate with them. Those within 0.3 eV can differ, since a flatter band nearby can outweigh that state.", "The rest of the states lies in shells that aren't named, such as most elements' outer s, or in no orbital, as between the atoms. Most metals' empty p shells aren't projected on, so their neighbours' counts and shares take in part of that weight.", "The empty d shell of Ba is projected on for the shares, and not for the counts.", "The d shell of Ba is wide enough to take in part of the neighbours' states, so its weight in the filled states can be too high.", "These states are calculated without spin–orbit coupling, which would split Ba 5p.", "The remaining notes are on the crystal's structure and ground state.", "In our tests on oxides, the gap in r²SCAN with a U missed measured ones by 0.5 eV on average, and was about as often too wide as too narrow.", "r²SCAN+U can choose the wrong magnetic order, or give one to a crystal that really has none."], "caution": "The crystal's structure or ground state is in some doubt; see the notes after the results.", "structure": {"cell": {"a": 4.839, "c": 23.159}, "sites": [["Ba", "3a", 0, 0, 0], ["Co", "3b", 0, 0, 0.5], ["As", "6c", 0, 0, 0.2324], ["O", "6c", 0, 0, 0.3046], ["O", "18f", 0.0044, 0.3143, 0.4529]], "relaxed_in": "r²SCAN+U (U = 2.3 eV on Co)", "starting_structure": "a calculated one from the Alexandria database"}, "values": {"filled_shells": {"Ba 5p": {"electrons_per_atom": 6.0, "centre_eV": -10.24, "lower_mark_eV": -10.4, "upper_mark_eV": -9.8}, "Co 3d": {"electrons_per_atom": 6.9, "centre_eV": -3.58, "lower_mark_eV": -5.9, "upper_mark_eV": -1.0}, "As 4s": {"electrons_per_atom": 0.5, "centre_eV": -8.43, "lower_mark_eV": -8.7, "upper_mark_eV": -5.5}, "As 4p": {"electrons_per_atom": 1.2, "centre_eV": -4.54, "lower_mark_eV": -6.2, "upper_mark_eV": -2.0}, "O 2p": {"electrons_per_atom": 5.0, "centre_eV": -2.37, "lower_mark_eV": -6.2, "upper_mark_eV": -0.4}}, "shares_within_0.3_eV_of_the_valence_band_top_percent": {"O 2p": 89, "Co 3d": 8, "the rest": 2}, "shares_within_0.3_eV_of_the_conduction_band_bottom_percent": {"Co 3d": 75, "O 2p": 22, "As 4p": 1, "Ba 5d": 1, "the rest": 1}, "shares_of_the_highest_filled_state_percent": {"O 2p": 82, "Co 3d": 16, "the rest": 1}, "shares_of_the_lowest_empty_state_percent": {"Co 3d": 78, "O 2p": 19, "As 4p": 2, "the rest": 1}}, "ground_state": {"method": "r²SCAN+U", "program": "our DFT code", "energy_above_hull_meV_per_atom": 89, "magnetic_order": "antiferromagnetic"}, "notes_on_the_results": {"notes": ["The highest energy at which Ba 5p holds most of the states is −10.10 eV, and the next band begins 1.30 eV above that.", "The remaining notes are on the crystal's structure and ground state.", "The electrons with a U may settle in several states, and this is the lowest that a search found in this cell."]}, "run_times": {"this_property": ["Our DFT code, r²SCAN+U single point with density of states, 2 runs (24 atoms, 72 k-points, 588-point k-mesh for the density of states, spin-polarised): 2.2 to 3.4 min each on 16 vCPUs (AMD EPYC).", "Of these, the runs added for the analysis of the shells (methods run: r²SCAN+U) used 54 vCPU-minutes.", "Of these, the runs added for the analysis of the band edges (methods run: r²SCAN+U) used 36 vCPU-minutes.", "A calculation may also rest on runs that weren't added for it."]}}